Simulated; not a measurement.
{"formula": "Sc2Mn4Si3C3", "space_group": "C2/c", "property": "orbital make-up of the electronic states", "method": {"name": "r²SCAN, with Löwdin's projections of the states", "program": "our DFT code", "known_error": "In our tests on 61 crystals, our DFT code and VASP agreed within 0.05 eV on a centre and 1 point on a share nine times in ten, but another choice of orbitals often changes a share by 10 to 60% of itself, and typically moves a centre by 0.1 eV, or by 0.3 for an early metal's d and 0.7 for a metal's p."}, "notes": ["Our DFT code projects the states on free atoms' orbitals, made orthogonal by Löwdin's method, and our own script averages over energy, so counts and shares are approximate.", "A shell's centre is the mean energy of the middle 80% of its filled states, over all its element's atoms, and its marks are the means around their 10% and 90% points. Its count includes its share of the bonds, so a formally empty shell has one too.", "Energies are from the Fermi level, and states are counted down to −12 eV, or −17 for Sc 3d, Si 3p and C 2p. A shell may have gaps between its marks, so its centre is a mean and needn't be a level. Weight in a distant band can pull a mark far out, and the centre too.", "Densities of states are of both spins, and are converged to about 5%, except beside narrow peaks and in dips. Those at the Fermi level are averaged over about 0.1 eV, so beside a steep edge they take in its tail.", "The rest of the states lies in shells that aren't named, such as most elements' outer s, or in no orbital, as between the atoms. Most metals' empty p shells aren't projected on, so their neighbours' counts and shares take in part of that weight.", "The d shell of Sc is wide enough to take in part of the neighbours' states, so its weight in the filled states and at the Fermi level can be too high.", "The remaining notes are on the crystal's structure and ground state.", "r²SCAN can give a metal moments that are too large, or that the real one lacks, and can choose the wrong order."], "structure": {"cell": {"a": 8.829, "b": 5.136, "c": 12.788, "beta": 103.64}, "sites": [["Sc", "8f", 0.0441, 0.0835, 0.8838], ["Mn", "8f", 0.1097, 0.4101, 0.0833], ["Mn", "8f", 0.2259, 0.4177, 0.417], ["Si", "4e", 0, 0.4307, 0.25], ["Si", "8f", 0.2425, 0.1583, 0.25], ["C", "4c", 0.25, 0.25, 0], ["C", "8f", 0.0869, 0.2611, 0.5]], "relaxed_in": "r²SCAN", "starting_structure": "a calculated one from the Open Quantum Materials Database"}, "values": {"filled_shells": {"Sc 3d": {"electrons_per_atom": 2.0, "centre_eV": -3.07, "lower_mark_eV": null, "upper_mark_eV": -0.5}, "Mn 3d": {"electrons_per_atom": 5.8, "centre_eV": -2.87, "lower_mark_eV": -5.6, "upper_mark_eV": -0.7}, "Si 3p": {"electrons_per_atom": 3.0, "centre_eV": null, "lower_mark_eV": null, "upper_mark_eV": -1.7}, "C 2p": {"electrons_per_atom": 3.4, "centre_eV": -4.21, "lower_mark_eV": -6.1, "upper_mark_eV": -1.4}}, "states_at_the_fermi_level_per_eV_per_atom": 0.32, "mean_states_per_eV_per_atom_in_ranges_from_the_fermi_level": {"−1.5 to 0 eV": 0.56, "−0.3 to 0 eV": 0.35, "0 to 0.3 eV": 0.43, "0 to 1.5 eV": 0.47}, "shares_at_the_fermi_level_percent": {"Mn 3d": 51, "Sc 3d": 18, "C 2p": 9, "Si 3p": 9, "the rest": 12}, "states_at_the_fermi_level_per_eV_per_atom_of_its_element": {"Sc 3d": 0.35, "Mn 3d": 0.49, "Si 3p": 0.11, "C 2p": 0.12}}, "ground_state": {"method": "r²SCAN", "program": "our DFT code", "energy_above_hull_meV_per_atom": 83, "magnetic_order": "ferrimagnetic", "kind_of_order_is_decided_in_this_method": false}, "notes_on_the_results": {"notes": ["Part of Si 3p lies far down, among the s bands, which pull its lower mark down to −9.6 eV, and can pull its centre too, which comes out at −4.73 eV, so neither is given as a value.", "Part of Sc 3d lies far down, among the s bands, which pull its lower mark down to −8.9 eV, so that isn't given as a value.", "Within 1.5 eV of the Fermi level the density of states, per eV and atom and averaged over about 0.1 eV, is highest (0.71) at −0.85 eV. It stays above half of that from −1.78 to −0.12 eV, which reaches beyond those 1.5 eV. Within 1.5 eV of the Fermi level it is lowest (0.32) at −0.05 eV.", "The remaining notes are on the crystal's structure and ground state.", "Its opposed Mn moments are equal, as in an antiferromagnet, and it counts as ferrimagnetic only because no symmetry relates their sites."]}, "run_times": {"this_property": ["Our DFT code, r²SCAN single point with density of states (24 atoms, 8×8×8 k-mesh, 15×15×15 k-mesh for the density of states, spin-polarised): 5.7 min on 16 vCPUs (AMD EPYC)."]}}